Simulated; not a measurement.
{"series": "Films of RuSi (CsCl type) with diffuse faces", "what_changes": "the face and the current's direction", "about": "These values are gathered from the members' own records, and the series may have further members that aren't given here. A pair of members is compared in the methods that have both. The methods disagree on it if two put it in opposite orders, each by more than any stated margin, and it's otherwise too close to tell if one is within that margin. Signs are counted likewise. A percentage is null where the mean size is within the margin. Agreement between methods doesn't show that they're right.", "quantities": [{"quantity": "the resistivity at 10 nm and 295 K, in µΩ cm", "methods_and_checks": ["Plane-wave PAW DFT, on perfect crystals, each at its functional's own 0 K lattice. Each film or square line is a flawless single crystal at 295 K, with the bulk's bands, and with walls that are assumed to scatter every electron diffusely. Grain boundaries, liners, surface states and confinement are left out, so the narrowest widths only show that model's limit. It's solved in the relaxation-time approximation, in which each state takes the transport time of the nearest patch of the Fermi surface in the bulk's full Boltzmann solution for scattering by phonons. A mean is over 192 evenly spread orientations, as for long grains in series. This model passed its lab check on elemental metals' films. With diffuse faces the main method differed from 16 measured rises in resistivity of thin single-crystal films, of 6 elemental metals and nearly all from one laboratory, by 39% on average (12 too low), where our limit for passing is 50%, and gave about half of the one magnet's. It differed from 12 less certain values by a factor of 1.5 on average. An earlier study of this model missed a stricter limit on more films. Lines are unchecked. No compound has a firm check. The indices count a conventional cell whose a, b and c are 2.91, 2.91 and 2.91 Å."], "members": [{"member": "(001), with the current along [100]", "r²SCAN": 12.0, "PBEsol": 11.5, "RPBE": 12.3, "r²SCAN with spin–orbit coupling": 13.2}, {"member": "(001), with the current at right angles to [100]", "r²SCAN": 12.0, "PBEsol": 11.5, "RPBE": 12.3, "r²SCAN with spin–orbit coupling": 13.2}, {"member": "(110), with the current along [001]", "r²SCAN": 11.1, "PBEsol": 10.6, "RPBE": 11.4, "r²SCAN with spin–orbit coupling": 11.7}, {"member": "(110), with the current at right angles to [001]", "r²SCAN": 12.9, "PBEsol": 12.3, "RPBE": 13.2, "r²SCAN with spin–orbit coupling": 13.1}, {"member": "(111), with the current along [10-1]", "r²SCAN": 12.7, "PBEsol": 12.1, "RPBE": 13.0, "r²SCAN with spin–orbit coupling": 13.2}, {"member": "(111), with the current at right angles to [10-1]", "r²SCAN": 12.7, "PBEsol": 12.1, "RPBE": 13.0, "r²SCAN with spin–orbit coupling": 13.2}], "agreement": {"margin": 0.1, "all methods": {"on_each_member's_sign": {"agree": 6, "disagree": 0}, "on_each_pair's_order": {"agree": 5, "disagree": 0, "too_close_to_tell": 10}}, "PBEsol against r²SCAN": {"on_each_member's_sign": {"agree": 6, "disagree": 0}, "on_each_pair's_order": {"agree": 13, "disagree": 0, "too_close_to_tell": 2}, "mean_difference": -0.55, "mean_absolute_difference_as_percent_of_the_mean_size": 4.5, "mean_absolute_difference_in_changes_between_members_as_percent_of_their_mean_size": 7.6}, "RPBE against r²SCAN": {"on_each_member's_sign": {"agree": 6, "disagree": 0}, "on_each_pair's_order": {"agree": 13, "disagree": 0, "too_close_to_tell": 2}, "mean_difference": 0.3, "mean_absolute_difference_as_percent_of_the_mean_size": 2.5, "mean_absolute_difference_in_changes_between_members_as_percent_of_their_mean_size": 0.0}, "r²SCAN with spin–orbit coupling against r²SCAN": {"on_each_member's_sign": {"agree": 6, "disagree": 0}, "on_each_pair's_order": {"agree": 5, "disagree": 0, "too_close_to_tell": 10}, "mean_difference": 0.7, "mean_absolute_difference_as_percent_of_the_mean_size": 5.7, "mean_absolute_difference_in_changes_between_members_as_percent_of_their_mean_size": 61.0}}}]}